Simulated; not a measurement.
{"formula": "FeGa2SeS3", "space_group": "P1", "property": "altermagnetism and spin splitting", "method": {"name": "r²SCAN", "program": "dft", "known_error": "Its classing of a given order agreed with a second analysis for all 137 antiferromagnets in our tests, so it is as sure as the calculated order and structure."}, "notes": ["These values belong to the calculated collinear order, which may well not be the real one, and another order would have others.", "The remaining notes are on the crystal's structure and ground state.", "r²SCAN can choose the wrong magnetic order, or give one to a crystal that really has none."], "caution": "The crystal's structure or ground state is in some doubt; see the notes after the results.", "structure": {"cell": {"a": 5.407, "b": 5.491, "c": 6.4, "alpha": 114.37, "beta": 114.25, "gamma": 90.8}, "sites": [["Fe", "1a", 0, 0, 0], ["Ga", "1a", 0.2315, 0.745, 0.4884], ["Ga", "1a", 0.485, 0.5052, 0.9918], ["Se", "1a", 0.6152, 0.1326, 0.7213], ["S", "1a", 0.112, 0.62, 0.7393], ["S", "1a", 0.3656, 0.3847, 0.2469], ["S", "1a", 0.8616, 0.8703, 0.2457]], "relaxed_in": "r²SCAN", "starting_structure": "a calculated one from the Open Quantum Materials Database"}, "values": {"is_altermagnet": false, "largest_spin_moment_within_a_sphere_μB": 3.29}, "ground_state": {"method": "r²SCAN", "program": "dft", "energy_above_hull_meV_per_atom": 15, "magnetic_order": "antiferromagnetic"}, "notes_on_the_results": {"notes": ["In the calculated order, spins are parallel out to 5.41 Å, and opposed in all of the Fe–Fe pairs at 5.49 Å and in none at 6.40 Å. The real crystal's pattern can be another.", "It isn't an altermagnet, since a translation takes one spin's atoms to the other's, which makes the two spins' bands the same at every k-point. None of the orders that were searched is one.", "The remaining notes are on the crystal's structure and ground state.", "Without a U, the gap in r²SCAN of a compound with moments on an open d shell can be several times too narrow."]}}